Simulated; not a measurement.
{"material": "P4/mmm FeNi(100) on Im-3m Fe(110)", "family": "joints between two conductors", "design": {"substrate": "Fe", "film": "FeNi", "fit": 1}, "method": "One abrupt interface between two stoichiometric slabs in vacuum, at 0 K, with the film strained to the substrate. Indices are on the axes of each space group's standard setting. Each crystal was relaxed beforehand in r²SCAN+rVV10 in VASP. The learned potential PET-MAD ranked its faces and endings, and with D3 chose the arrangement, and but for magnetic metals and some other magnets set the film's thinning and inner displacements and each slab's far face, which DFT holds as they are. r²SCAN+rVV10 in our DFT code (PAW, 480 eV, dipole correction) relaxed up to 6 Å on each side of the interface, and the same atoms of each slab alone, for up to three pairs of endings. The values are those of the pair with the highest work of separation less the cost of its two cuts, which is the potential's less what the bare slabs gain in DFT.", "check_against_measurements": {"summary": "The works were compared with published values for 30 pairs. The 6 pairs of solid elements, whose values rest on estimated surface energies, were 0.27 J/m² off (root mean square), but the 24 of a metal on a carbide, nitride or boride, mostly measured as liquid drops and then raised by 28% (the median by which the solid metals' calculated surface energies exceed their liquids' measured surface tensions), were 1.3 J/m² too high on average, and their differences hardly beat predicting none (1.15 against 1.26 J/m²). The work functions of 41 faces, nearly all of elements, were 0.31 eV off, and 0.11 eV too low on average. Works between other compounds, and the distance, are unchecked. About a fifth of the library was added after this comparison: most of its magnets, ordered alloys and semimetals, every crystal of over 24 atoms, and those with Pr, Nd or a noble gas.", "properties": {"work of separation": {"bar": "missed, with an error in a change of 1.18 J/m², against a bar of 0.45 and 1.44 for predicting no change", "least_change_taken_as_resolved": "1.45 J/m²"}, "contact potential": {"bar": "missed, with an error in a change of 0.41 eV, against a bar of 0.30 and 0.82 for predicting no change", "least_change_taken_as_resolved": "0.45 eV"}}}, "warnings": ["r²SCAN often makes a magnetic metal's moments too large, as it may FeNi's.", "Only one relative direction of the two magnets' spins was tried, with their net moments parallel.", "Nothing tests how far the two crystals would react in time, or whether this interface could be grown. Other faces, endings or oxygen contents can give very different values."], "substrate": {"formula": "Fe", "space_group": "Im-3m", "lattice_lengths_A": [2.855, 2.855, 2.855], "face": "(110)", "cells_in_the_ending": 1, "outer_planes_before_relaxing": "Fe, Fe at 2.0 Å", "bare_work_function_eV": 5.01}, "film": {"formula": "FeNi", "space_group": "P4/mmm", "lattice_lengths_A": [2.498, 2.498, 3.536], "face": "(100)", "cells_in_the_ending": 1, "outer_planes_before_relaxing": "Ni, Fe at 1.2 Å, Ni at 2.5 Å", "on_the_relaxed_bare_face": "each element's outermost atom lies at a depth of 0.0 Å for Ni and 1.1 Å for Fe", "note": "The lattice lengths are the unstrained crystal's, and the bare levels the strained film's.", "bare_work_function_eV": 4.5}, "fit": "2 cells of FeNi(100) on 3 of Fe(110), with [010] along [1-1-1], in 17.3 Å² and 38 atoms; the film is strained by −1.0% and −1.1% in the plane and +1.2% along its normal", "values": {"work_of_separation_J_per_m2": 4.67, "shortest_distance_across_A": 2.26, "contact_potential_eV": -0.51}, "standard_errors": {}, "definitions": {"work_of_separation_J_per_m2": "The energy to part the interface into two relaxed slabs, with the film still strained.", "shortest_distance_across_A": "The shortest distance between an atom of the substrate and one of the film.", "contact_potential_eV": "The film's work function less the substrate's, on the bare faces that join."}, "search": ["the learned potential PET-MAD, with D3's dispersion, relaxed 32 placings of 2 pairs of endings, and has a work of separation of 5.42 J/m² for this one", "FeNi ends, before relaxing and in one cell of its face, in Ni, Fe at 1.2 Å, Ni at 2.5 Å", "FeNi's (100) is (110) on the fcc-like axes that are often used for it", "the potential has no spin, and was given Cr in place of Fe", "in the search, ferromagnetic Fe kept its bulk's structure throughout", "in the search, magnetic FeNi kept its bulk's structure throughout"], "other_endings": ["in the same DFT with FeNi ending in Fe, Ni at 1.2 Å, Fe at 2.5 Å, which ranks 0.40 J/m² behind: contact potential −1.03 eV and work of separation 4.25 J/m², with a bare work function of 3.98 eV for FeNi and Fe–Fe nearest across (its joined cell's furthest atom, of Fe, moved 0.26 Å)"], "bonding": "shortest distance across 2.26 Å (Ni–Fe, the film's atom first); contacts within 1.17 times their covalent radii and 0.7 Å of both atoms' shortest: Ni–Fe 40.5 per nm² at 2.26–2.94 Å, Fe–Fe 5.8 per nm² at 3.05 Å", "magnetism": ["bulk FeNi is ferromagnetic, with 2.9 µB on Fe and 0.7 µB on Ni and 3.5 µB for each formula unit, which came lowest from 10 collinear starts in VASP's r²SCAN before it was relaxed, by 135 meV for each magnetic atom; longer and non-collinear orders weren't tried, and the real crystal's may differ", "in our DFT code's spheres, which differ from VASP's, its magnetic atoms nearest the interface have 0.8 µB on Ni, against 0.9 µB on Ni at the bare face; inside the slab they have 2.9 µB on Fe and 0.8 µB on Ni", "with spins started as in the bulk, the joined cell has 84.7 µB, and its parts 85.6"], "moments_of_the_structures_atoms_bohr_magnetons": [2.95, 2.78, 2.78, 2.79, 2.8, 2.9, 2.96, 2.78, 2.78, 2.75, 2.73, 2.91, 2.96, 2.78, 2.79, 2.78, 2.79, 2.74, 3.18, 0.78, 2.9, 0.77, 2.93, 0.76, 2.94, 0.75, 3.0, 0.81, 3.18, 0.78, 2.91, 0.77, 2.93, 0.76, 2.93, 0.76, 2.92, 0.84], "structure": {"cell_A": [[2.472, 0.0, 0.0], [0.0, 6.993, 0.0], [0.0, 0.0, 38.4]], "symbols": "Fe Fe Fe Fe Fe Fe Fe Fe Fe Fe Fe Fe Fe Fe Fe Fe Fe Fe Fe Ni Fe Ni Fe Ni Fe Ni Fe Ni Fe Ni Fe Ni Fe Ni Fe Ni Fe Ni", "substrate_atoms": 18, "positions_from_the_learned_potential_A": [[0.82, 1.17, 7.49], [0.0, 0.0, 9.51], [0.82, 1.17, 11.53], [0.0, 0.0, 13.54], [0.82, 1.17, 15.56], [0.0, 0.0, 17.58], [2.47, 3.5, 7.49], [1.65, 2.33, 9.51], [2.47, 3.5, 11.53], [1.65, 2.33, 13.54], [2.47, 3.5, 15.56], [1.65, 2.33, 17.58], [1.65, 5.83, 7.49], [0.82, 4.66, 9.51], [1.65, 5.83, 11.53], [0.82, 4.66, 13.54], [1.65, 5.83, 15.56], [0.82, 4.66, 17.58], [0.79, 2.88, 30.91], [2.02, 1.13, 29.65], [0.79, 2.88, 28.38], [2.02, 1.13, 27.12], [0.79, 2.88, 25.86], [2.02, 1.13, 24.59], [0.79, 2.88, 23.33], [2.02, 1.13, 22.07], [0.79, 2.88, 20.8], [2.02, 1.13, 19.54], [0.79, 6.38, 30.91], [2.02, 4.63, 29.65], [0.79, 6.38, 28.38], [2.02, 4.63, 27.12], [0.79, 6.38, 25.86], [2.02, 4.63, 24.59], [0.79, 6.38, 23.33], [2.02, 4.63, 22.07], [0.79, 6.38, 20.8], [2.02, 4.63, 19.54]], "relaxed_positions_A": [[0.82, 1.17, 7.49], [0.0, 0.0, 9.51], [0.82, 1.17, 11.53], [0.04, -0.0, 13.55], [0.9, 1.14, 15.61], [0.15, -0.12, 17.67], [2.47, 3.5, 7.49], [1.65, 2.33, 9.51], [2.47, 3.5, 11.53], [1.64, 2.31, 13.53], [2.47, 3.43, 15.48], [1.88, 2.35, 17.63], [1.65, 5.83, 7.49], [0.82, 4.66, 9.51], [1.65, 5.83, 11.53], [0.84, 4.66, 13.52], [1.71, 5.82, 15.54], [0.77, 4.57, 17.39], [0.46, 2.83, 30.76], [1.7, 1.08, 29.49], [0.46, 2.83, 28.23], [1.7, 1.08, 26.97], [0.46, 2.83, 25.7], [1.69, 1.09, 24.44], [0.45, 2.83, 23.16], [1.66, 1.1, 21.92], [0.4, 2.86, 20.51], [1.46, 1.0, 19.48], [0.46, 6.32, 30.76], [1.7, 4.58, 29.49], [0.46, 6.32, 28.23], [1.7, 4.58, 26.97], [0.46, 6.32, 25.7], [1.69, 4.57, 24.44], [0.45, 6.33, 23.2], [1.67, 4.56, 21.92], [0.39, 6.3, 20.65], [1.79, 4.65, 19.41]], "largest_force_eV_per_A": 0.06}, "run_times": ["structure search with the learned potential PET-MAD and D3 (38 atoms): 66 s on 16 vCPUs (AMD EPYC).", "r²SCAN+rVV10 relaxation of a slab in our DFT code, 6 runs (18 to 38 atoms): 37 to 698 s each on 16 vCPUs (AMD EPYC, Intel Xeon).", "r²SCAN+rVV10 single point of a slab in our DFT code, 5 runs (18 to 38 atoms): 41 to 519 s each on 16 vCPUs (AMD EPYC, Intel Xeon)."]}